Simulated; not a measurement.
{"material": "I4/mmm In(110) on P4/ncc Sr₃SiO₅(101)", "family": "metals on semiconductors and insulators", "design": {"substrate": "Sr3SiO5", "film": "In", "fit": 1}, "method": "One abrupt interface between two stoichiometric slabs in vacuum, at 0 K, with the film strained to the substrate. Indices are on the axes of each space group's standard setting. Each crystal was relaxed beforehand in r²SCAN+rVV10 in VASP. The learned potential PET-MAD ranked its faces and endings, and with D3 chose the arrangement, and but for magnetic metals and some other magnets set the film's thinning and inner displacements and each slab's far face, which DFT holds as they are. r²SCAN+rVV10 in our DFT code (PAW, 480 eV, dipole correction) relaxed up to 6 Å on each side of the interface, and the same atoms of each slab alone, for up to three pairs of endings. The values are those of the pair with the highest work of separation less the cost of its two cuts, which is the potential's less what the bare slabs gain in DFT. Band edges are those of the unstrained bulk crystals in HSE06, plus any spin–orbit shift from r²SCAN in VASP, lined up by the atoms' potentials in each slab's middle, and followed to the interface along any field there.", "check_against_measurements": {"summary": "The barriers were compared with published measurements on 249 pairs, whatever face was measured and with a pair's two barriers related by its measured gap, and were 0.45 eV off for electrons and 0.53 for holes (root mean square), with the largest misses on wide gaps. Their differences between two substrates under one metal beat predicting none, though for electrons only narrowly without the gaps of over 5 eV, but those between two metals on one substrate didn't: they were 0.44 eV off against 0.38, though 70% of those measured at 0.2 eV or more had the right sign. The works were compared with those of 62 pairs, mostly from liquid drops on ceramics or glass and then raised by 28% (the median by which the solid metals' calculated surface energies exceed their liquids' measured surface tensions), and were 0.76 J/m² too high on average, most of all on nitrides, SiC and diamond, and their differences were worse than predicting none (1.04 against 0.54 J/m²). The dipole is unchecked. Where two metals' barriers were calculated to differ by 0.65 eV or more, the measured difference was typically a third of that, so a ranking of metals is the calculation's, and may not hold in real contacts. The 25 electron barriers that were calculated at 0.6 eV or less, with 1.5 eV or more for holes, were 0.5 eV too low on average. About a fifth of the library was added after this comparison: most of its magnets, ordered alloys and semimetals, every crystal of over 24 atoms, and those with Pr, Nd or a noble gas. Eleven electron barriers with those metals, seven of them Cr's, were then 0.77 eV off, or 0.43 without Cr on BN, which was 2.2 eV too low. Three more were stopped unfinished.", "properties": {"electron barrier": {"bar": "missed, with an error in a change of substrate of 0.63 eV, against a bar of 0.40 and 1.31 for predicting no change", "least_change_taken_as_resolved": "0.65 eV"}, "hole barrier": {"bar": "missed, with an error in a change of substrate of 0.80 eV, against a bar of 0.40 and 1.71 for predicting no change", "least_change_taken_as_resolved": "0.8 eV"}}, "failed": {"a barrier's change between two metals on one substrate": "an error of 0.44 eV, against a bar of 0.40 and 0.38 for predicting no change", "work of separation": "an error in a change of 1.04 J/m², against a bar of 0.45 and 0.54 for predicting no change"}}, "warnings": ["Only those faces of Sr₃SiO₅ that have small cells were tried, so it may have one of lower energy.", "Nothing tests how far the two crystals would react in time, or whether this interface could be grown. Other faces, endings or oxygen contents can give very different values."], "caution": "Some of these results are doubtful; see the notes after them.", "substrate": {"formula": "Sr3SiO5", "space_group": "P4/ncc", "face": "(101)", "cells_in_the_ending": 1, "outer_planes_before_relaxing": "O₃, Sr₂O at 1.1 Å, Sr₂Si₂O₂ at 1.4 Å, Sr₂O at 1.8 Å (the cut goes through a plane of O₄, and leaves it partly filled, with O₃)", "on_the_relaxed_bare_face": "each element's outermost atom lies at a depth of 0.0 Å for O, 0.5 Å for Sr and 1.0 Å for Si", "hse06_gap_eV": 5.61, "r2scan_rvv10_gap_without_spin_orbit_coupling_eV": 4.64, "spin_orbit_coupling_included": true, "bare_ionisation_energy_eV": 5.8, "bare_electron_affinity_eV": 0.19}, "film": {"formula": "In", "space_group": "I4/mmm", "face": "(110)", "cells_in_the_ending": 1, "outer_planes_before_relaxing": "In, In at 2.3 Å", "note": "The lattice lengths are the unstrained crystal's, and the bare levels the strained film's.", "bare_work_function_eV": 4.16}, "fit": "8 cells of In(110) on 1 of Sr₃SiO₅(101), with [1-11] along [010], in 88.4 Å² and 166 atoms; the film is strained by +3.9% and −3.7% in the plane and +0.3% along its normal", "values": {"electron_barrier_eV": 2.73, "hole_barrier_eV": 2.88, "work_of_separation_J_per_m2": 0.87, "shortest_distance_across_A": 2.08, "interface_dipole_eV": 1.24}, "standard_errors": {}, "definitions": {"electron_barrier_eV": "The substrate's conduction edge less the Fermi level.", "hole_barrier_eV": "The Fermi level less the substrate's valence edge.", "work_of_separation_J_per_m2": "The energy to part the interface into two relaxed slabs, with the film still strained.", "shortest_distance_across_A": "The shortest distance between an atom of the substrate and one of the film.", "interface_dipole_eV": "How far joining raises the film's levels against the substrate's, from where a common vacuum level puts them."}, "search": ["the learned potential PET-MAD, with D3's dispersion, relaxed 32 placings of 2 pairs of endings, and has a work of separation of 0.92 J/m² for this one", "Sr₃SiO₅ ends, before relaxing and in one cell of its face, in O₃, Sr₂O at 1.1 Å, Sr₂Si₂O₂ at 1.4 Å, Sr₂O at 1.8 Å (the cut goes through a plane of O₄, and leaves it partly filled, with O₃)"], "other_endings": ["in the same DFT with Sr₃SiO₅ ending in O₂, O at 0.5 Å, Sr₂O at 1.2 Å, Sr₂Si₂O₂ at 1.6 Å (the cut goes through a plane of O₄, and leaves it partly filled, with O₂), which ranks 0.08 J/m² behind: electron barrier 2.62 eV, hole barrier 2.99 eV, dipole +1.31 eV and work of separation 0.86 J/m², with a bare ionisation energy of 5.84 eV for Sr₃SiO₅ and In–O nearest across (its joined cell's furthest atom, of O, moved 0.78 Å)"], "bonding": "shortest distance across 2.08 Å (In–O, the film's atom first); contacts within 1.17 times their covalent radii and 0.7 Å of both atoms' shortest: In–O 3.4 per nm² at 2.08–2.29 Å, In–Sr 10.2 per nm² at 3.46–3.94 Å", "structure": {"cell_A": [[6.902, 0.0, 0.0], [0.0, 12.807, 0.0], [0.0, 0.0, 44.8]], "symbols": "O O O Sr Sr O O Sr Si Si Sr O O Sr Sr O O O O O O Sr Sr O O Sr Si Si Sr O O Sr Sr O O O O O O Sr Sr O O Sr Si Si Sr O O Sr Sr O O O O O O Sr Sr O O Sr Si Si Sr O O Sr Sr O O O O O O Sr Sr O O Sr Si Si Sr O O Sr Sr O O O O O O Sr Sr O O Sr Si Si Sr O O Sr Sr O O O O O O Sr Sr O O Sr Si Si Sr O O Sr Sr O O O In In In In In In In In In In In In In In In In In In In In In In In In In In In In In In In In In In In In In In In In", "substrate_atoms": 126, "positions_from_the_learned_potential_A": [[4.91, 7.38, 6.92], [0.04, 10.2, 6.84], [1.44, 1.94, 7.03], [1.24, 4.51, 7.57], [4.88, 10.96, 7.32], [6.03, 0.42, 7.61], [2.39, 6.67, 7.58], [3.73, 1.69, 8.04], [0.07, 1.72, 7.9], [3.61, 7.8, 7.79], [0.26, 8.15, 7.69], [6.03, 3.08, 7.83], [3.04, 9.32, 7.8], [1.33, 11.63, 8.0], [4.84, 5.22, 8.3], [4.12, 7.47, 9.34], [3.43, 12.4, 9.0], [0.6, 1.48, 9.45], [2.82, 3.83, 9.25], [0.01, 5.54, 9.36], [5.65, 10.28, 9.64], [2.15, 6.47, 10.36], [5.64, 12.79, 10.36], [0.73, 8.53, 10.3], [4.46, 2.22, 10.58], [3.37, 9.83, 10.52], [3.46, 3.5, 10.73], [6.84, 9.91, 10.69], [6.85, 3.43, 10.83], [0.98, 11.16, 10.65], [4.25, 4.86, 11.14], [2.14, 0.49, 11.1], [5.6, 7.0, 11.14], [2.38, 3.06, 11.88], [3.45, 7.87, 12.04], [6.18, 9.65, 12.18], [4.18, 12.03, 12.2], [0.0, 1.0, 12.34], [1.08, 5.81, 12.5], [1.28, 8.33, 13.27], [4.73, 1.92, 13.27], [6.18, 3.95, 13.27], [2.38, 10.54, 13.57], [3.45, 5.43, 13.6], [0.0, 5.37, 13.64], [3.45, 11.77, 13.64], [0.0, 11.71, 13.68], [5.83, 6.59, 13.72], [2.73, 0.38, 14.01], [1.28, 2.4, 14.02], [4.73, 8.81, 14.02], [4.53, 11.32, 14.79], [3.45, 3.33, 14.94], [0.72, 5.11, 15.08], [2.73, 7.48, 15.11], [0.0, 9.26, 15.25], [5.83, 1.27, 15.4], [2.17, 10.19, 16.17], [5.62, 3.78, 16.17], [0.72, 12.21, 16.18], [4.53, 6.0, 16.48], [3.45, 0.89, 16.51], [3.45, 7.23, 16.55], [0.0, 0.82, 16.55], [0.0, 7.16, 16.59], [1.08, 2.05, 16.62], [4.18, 8.64, 16.92], [2.17, 4.26, 16.92], [5.62, 10.67, 16.92], [2.38, 6.78, 17.7], [3.45, 11.6, 17.85], [6.18, 0.56, 17.99], [4.18, 2.94, 18.01], [0.0, 4.72, 18.15], [1.08, 9.53, 18.31], [1.28, 12.05, 19.08], [4.73, 5.64, 19.08], [6.18, 7.67, 19.09], [2.38, 1.45, 19.38], [3.45, 9.15, 19.42], [0.0, 9.09, 19.46], [3.45, 2.68, 19.46], [0.0, 2.62, 19.5], [5.83, 10.31, 19.53], [2.73, 4.1, 19.83], [1.28, 6.12, 19.83], [4.73, 12.53, 19.83], [4.53, 2.24, 20.6], [3.45, 7.05, 20.76], [0.72, 8.83, 20.9], [2.73, 11.2, 20.92], [0.0, 0.21, 21.0], [5.78, 4.93, 21.32], [2.18, 1.1, 21.93], [5.63, 7.52, 21.97], [0.83, 3.19, 22.01], [4.48, 9.69, 22.36], [3.37, 4.61, 22.3], [3.45, 10.96, 22.37], [0.02, 4.55, 22.42], [6.9, 10.97, 22.44], [1.0, 5.85, 22.5], [4.25, 12.35, 22.68], [2.2, 8.06, 22.73], [5.66, 1.59, 22.71], [2.36, 10.63, 23.55], [3.41, 2.36, 23.83], [6.32, 4.21, 23.92], [4.14, 6.62, 23.62], [6.9, 8.46, 24.06], [0.83, 0.52, 23.83], [1.34, 2.84, 24.94], [4.82, 9.29, 25.0], [6.3, 11.37, 24.97], [2.56, 5.0, 25.02], [3.52, 12.75, 25.13], [0.02, 0.05, 25.18], [3.49, 6.35, 25.09], [0.26, 6.36, 25.18], [5.78, 1.21, 25.36], [2.61, 7.69, 25.4], [1.36, 9.86, 25.79], [4.69, 3.47, 25.57], [4.77, 6.06, 26.07], [3.51, 10.73, 26.42], [1.21, 0.08, 26.31], [1.36, 10.1, 37.96], [3.09, 8.5, 35.62], [1.36, 10.11, 33.28], [1.12, 8.66, 30.69], [6.19, 8.61, 28.42], [1.36, 6.9, 37.96], [3.09, 5.3, 35.62], [1.36, 6.9, 33.28], [3.11, 5.17, 31.06], [4.63, 6.04, 28.31], [1.36, 3.7, 37.96], [3.09, 2.1, 35.62], [1.36, 3.7, 33.28], [3.17, 1.9, 31.11], [6.79, 3.8, 28.37], [1.36, 0.5, 37.96], [3.09, 11.7, 35.62], [1.36, 0.5, 33.28], [2.73, 11.57, 30.73], [1.2, 0.5, 28.5], [4.81, 10.1, 37.96], [6.54, 8.5, 35.62], [4.81, 10.11, 33.28], [4.13, 8.44, 30.61], [4.36, 10.99, 28.28], [4.81, 6.9, 37.96], [6.54, 5.3, 35.62], [4.81, 6.9, 33.28], [6.54, 5.44, 31.0], [1.59, 6.44, 28.61], [4.81, 3.7, 37.96], [6.54, 2.1, 35.62], [4.81, 3.7, 33.28], [6.59, 2.16, 31.06], [2.85, 3.25, 28.47], [4.81, 0.5, 37.96], [6.54, 11.7, 35.62], [4.81, 0.5, 33.28], [6.34, 11.51, 30.77], [5.0, 1.12, 28.59]], "relaxed_positions_A": [[4.91, 7.38, 6.92], [0.04, 10.2, 6.84], [1.44, 1.94, 7.03], [1.24, 4.51, 7.57], [4.88, 10.96, 7.32], [6.03, 0.42, 7.61], [2.39, 6.67, 7.58], [3.73, 1.69, 8.04], [0.07, 1.72, 7.9], [3.61, 7.8, 7.79], [0.26, 8.15, 7.69], [6.03, 3.08, 7.83], [3.04, 9.32, 7.8], [1.33, 11.63, 8.0], [4.84, 5.22, 8.3], [4.12, 7.47, 9.34], [3.43, 12.4, 9.0], [0.6, 1.48, 9.45], [2.82, 3.83, 9.25], [0.01, 5.54, 9.36], [5.65, 10.28, 9.64], [2.15, 6.47, 10.36], [5.64, 12.79, 10.36], [0.73, 8.53, 10.3], [4.46, 2.22, 10.58], [3.37, 9.83, 10.52], [3.46, 3.5, 10.73], [6.84, 9.91, 10.69], [6.85, 3.43, 10.83], [0.98, 11.16, 10.65], [4.25, 4.86, 11.14], [2.14, 0.49, 11.1], [5.6, 7.0, 11.14], [2.38, 3.06, 11.88], [3.45, 7.87, 12.04], [6.18, 9.65, 12.18], [4.18, 12.03, 12.2], [0.0, 1.0, 12.34], [1.08, 5.81, 12.5], [1.28, 8.33, 13.27], [4.73, 1.92, 13.27], [6.18, 3.95, 13.27], [2.38, 10.54, 13.57], [3.45, 5.43, 13.6], [0.0, 5.37, 13.64], [3.45, 11.77, 13.64], [0.0, 11.71, 13.68], [5.83, 6.59, 13.72], [2.73, 0.38, 14.01], [1.28, 2.4, 14.02], [4.73, 8.81, 14.02], [4.53, 11.32, 14.79], [3.45, 3.33, 14.94], [0.72, 5.11, 15.08], [2.73, 7.48, 15.11], [0.0, 9.26, 15.25], [5.83, 1.27, 15.4], [2.17, 10.19, 16.17], [5.62, 3.78, 16.17], [0.72, 12.21, 16.18], [4.53, 6.0, 16.48], [3.45, 0.89, 16.51], [3.45, 7.23, 16.55], [0.0, 0.82, 16.55], [0.0, 7.16, 16.59], [1.08, 2.05, 16.62], [4.18, 8.64, 16.92], [2.17, 4.26, 16.92], [5.62, 10.67, 16.92], [2.38, 6.78, 17.7], [3.45, 11.6, 17.85], [6.18, 0.56, 17.99], [4.18, 2.94, 18.01], [0.0, 4.72, 18.15], [1.08, 9.53, 18.31], [1.28, 12.05, 19.08], [4.73, 5.64, 19.08], [6.18, 7.67, 19.09], [2.38, 1.45, 19.38], [3.45, 9.15, 19.42], [0.0, 9.09, 19.46], [3.45, 2.68, 19.46], [0.0, 2.62, 19.5], [5.83, 10.31, 19.53], [2.73, 4.1, 19.83], [1.28, 6.12, 19.83], [4.73, 12.53, 19.83], [4.53, 2.24, 20.6], [3.45, 7.05, 20.76], [0.72, 8.83, 20.9], [2.73, 11.2, 20.92], [0.0, 0.23, 20.96], [5.78, 4.92, 21.31], [2.18, 1.08, 21.94], [5.63, 7.51, 21.97], [0.84, 3.19, 21.99], [4.48, 9.68, 22.35], [3.36, 4.6, 22.31], [3.46, 10.95, 22.37], [0.02, 4.54, 22.42], [6.89, 10.97, 22.46], [1.0, 5.85, 22.49], [4.27, 12.34, 22.67], [2.19, 8.06, 22.73], [5.66, 1.59, 22.7], [2.38, 10.62, 23.55], [3.41, 2.34, 23.84], [6.32, 4.19, 23.92], [4.12, 6.6, 23.6], [6.9, 8.47, 24.05], [0.79, 0.48, 23.77], [1.34, 2.81, 24.96], [4.8, 9.26, 25.01], [6.28, 11.38, 24.99], [2.57, 4.98, 25.02], [3.58, 12.72, 25.14], [0.04, 0.05, 25.16], [3.49, 6.33, 25.08], [0.28, 6.37, 25.19], [5.83, 1.23, 25.34], [2.6, 7.67, 25.37], [1.36, 9.88, 25.82], [4.69, 3.47, 25.6], [4.78, 6.07, 26.04], [3.52, 10.71, 26.43], [1.26, 0.1, 26.25], [1.43, 10.02, 37.99], [3.16, 8.41, 35.64], [1.43, 10.02, 33.3], [0.97, 8.7, 30.71], [6.13, 8.56, 28.39], [1.43, 6.82, 37.99], [3.16, 5.21, 35.64], [1.43, 6.82, 33.3], [3.15, 5.23, 31.11], [4.63, 5.98, 28.32], [1.43, 3.61, 37.99], [3.16, 2.01, 35.64], [1.43, 3.62, 33.3], [3.22, 1.83, 31.11], [6.79, 3.78, 28.38], [1.43, 0.41, 37.99], [3.16, 11.61, 35.64], [1.43, 0.41, 33.3], [2.8, 11.54, 30.71], [1.31, 0.52, 28.47], [4.88, 10.02, 37.99], [6.61, 8.41, 35.64], [4.88, 10.02, 33.3], [4.02, 8.45, 30.61], [4.52, 11.0, 28.23], [4.88, 6.82, 37.99], [6.61, 5.21, 35.64], [4.88, 6.82, 33.3], [6.56, 5.48, 30.99], [1.56, 6.46, 28.64], [4.88, 3.61, 37.99], [6.61, 2.01, 35.64], [4.88, 3.62, 33.3], [6.69, 2.15, 31.05], [2.85, 3.33, 28.53], [4.88, 0.41, 37.99], [6.61, 11.61, 35.64], [4.88, 0.41, 33.3], [6.43, 11.62, 30.82], [5.04, 1.14, 28.58]], "largest_force_eV_per_A": 0.046}, "notes_on_the_results": {"known_limit": "Against measurements of liquid metals on crystals with a gap, this method's works of separation did worse than predicting no change. They are those of ideal, clean faces, and can be many times the measured ones, above all on diamond, SiC and nitrides. ", "warnings": ["Sr₃SiO₅'s bare levels, and so the dipole, are those of its partly filled plane, and may be far from a real surface's. So may the line-up, where the crystals hardly bond.", "The joined cell has rearranged, moving an atom of In in In by 3.8 Å, and another search could end elsewhere.", "Alone, the slab of Sr₃SiO₅ has rearranged, moving an atom of O by 1.3 Å, much as in the joined cell. Its bare levels are that slab's, and the work is measured against it.", "The calculated cell of In differs in shape from its measured one by over 5%, so the fit and the strains may not be the real crystal's."]}, "run_times": ["structure search with the learned potential PET-MAD and D3 (166 atoms): 525 s on 16 vCPUs (AMD EPYC).", "r²SCAN+rVV10 potentials and edges of a bulk crystal in our DFT code (36 atoms): 10 s on 16 vCPUs (AMD EPYC).", "HSE06 band edges of a bulk crystal in our DFT code (36 atoms): 8 s on 60 vCPUs (AMD EPYC).", "r²SCAN+rVV10 relaxation of a slab in our DFT code, 5 runs (40 to 166 atoms): 47 to 1,293 s each on 16 vCPUs (AMD EPYC, Intel Xeon).", "r²SCAN+rVV10 single point of a slab in our DFT code, 2 runs (166 atoms): 472 to 611 s each on 60 vCPUs (AMD EPYC, Intel Xeon).", "r²SCAN+rVV10 single point of a slab in our DFT code, 3 runs (40 to 126 atoms): 67 to 209 s each on 16 vCPUs (AMD EPYC)."]}